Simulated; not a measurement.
{"formula": "MnIrZn2", "space_group": "I4/mmm", "property": "magnetic moments under pressure", "method": {"name": "r²SCAN, from cells of slightly less and more volume with the shape and atoms relaxed, at 0 K", "program": "dft", "known_error": "In our tests of r²SCAN on three strongly magnetic metals, the net moment's fall with pressure was within 12% of the measured one in two of them, but three times too small in YFe₂, and in 29 crystals whose d ln m/d ln V was 1 or more, another meta-GGA found no magnetic order in half, and typically differed by a factor of two in the rest."}, "notes": ["The values leave out spin–orbit coupling.", "The remaining notes are on the crystal's structure and ground state.", "r²SCAN can give a metal moments that are too large, or that the real one lacks, and can choose the wrong order."], "structure": {"cell": {"a": 3.819, "c": 7.567}, "sites": [["Mn", "2a", 0, 0, 0], ["Ir", "2b", 0, 0, 0.5], ["Zn", "4d", 0, 0.5, 0.25]], "relaxed_in": "r²SCAN", "starting_structure": "a calculated one from the Alexandria database"}, "values": {"log_moment_slope_with_log_volume": 0.4, "hydrostatic_bulk_modulus_GPa": 161}, "ground_state": {"method": "r²SCAN", "program": "dft", "energy_above_hull_meV_per_atom": 0, "magnetic_order": "ferromagnetic"}, "notes_on_the_results": {"notes": ["With 2% less and more volume (steps of 0.02 in ln V), and the shape and atoms relaxed, in the same magnetic order, the pressure changes by +3.38 and −3.07 GPa, which is a bulk modulus of 161 GPa. Each 1% of volume changes a by 0.28% and c by 0.44%.", "The integral of the spin density's size, which is 1.16 μB per atom, changes by −0.82% when squeezed and by +0.78% when stretched, so d ln m/d ln V is 0.40. The net moment changes by −0.029 and +0.028 μB per formula unit."]}, "run_times": {"this_property": ["r²SCAN relaxation in a fixed cell, 5 runs (4 atoms, 3,888 k-points, spin-polarised, 1 step): 11 to 18 s each on 16 vCPUs (Intel Xeon), summing to 76 s."]}}